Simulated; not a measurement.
{"formula": "CoPdBr4", "space_group": "C2/c", "property": "Bader charges", "method": {"name": "r²SCAN+U+rVV10 (U = 2.3 eV on Co), with Bader's analysis of the density", "program": "our DFT code", "known_error": "In our tests on over 100 crystals, our DFT code's and VASP's mean charges of an element differed by 0.01 e in the median, and by about 0.3 e at most, in perchlorates, where our DFT code's match a calculation with all the electrons."}, "notes": ["A Bader charge is not an oxidation state: in a salt it's usually smaller, and in an alloy it also counts how the atoms share the space.", "Our own script averages the atoms' charges, and gives any maximum of the density on a bond between two like atoms of a non-metal or metalloid to those atoms.", "The remaining notes are on the crystal's structure and ground state.", "In our tests on five chlorides and bromides, the gap in r²SCAN with a U was up to 1.5 eV too narrow.", "r²SCAN+U+rVV10 can choose the wrong magnetic order, or give one to a crystal that really has none."], "values": {"mean_charges_e": {"Co": 1.12, "Pd": 0.48, "Br": -0.4}, "mean_basin_volumes_Å3": {"Co": 11.6, "Pd": 18.3, "Br": 31.5}}, "structure": {"cell": {"a": 7.139, "b": 14.398, "c": 6.979, "beta": 119.56}, "sites": [["Co", "4e", 0, 0.063, 0.25], ["Pd", "4e", 0, 0.5592, 0.25], ["Br", "8f", 0.2331, 0.0617, 0.6963], ["Br", "8f", 0.2483, 0.1796, 0.226]], "relaxed_in": "r²SCAN+U+rVV10 (U = 2.3 eV on Co)", "starting_structure": "a calculated one from the Alexandria database"}, "ground_state": {"method": "r²SCAN+U+rVV10", "program": "our DFT code", "energy_above_hull_meV_per_atom": 36, "magnetic_order": "antiferromagnetic"}, "run_times": {"this_property": ["Our DFT code, r²SCAN+U+rVV10 single point with Bader charges (24 atoms, 64 k-points, spin-polarised): 2.1 min on 16 vCPUs (Intel Xeon)."]}}